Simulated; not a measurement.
{"property": "binding of a point defect to a dislocation", "host": "SiC", "host_structure": "4H", "dislocation": "Frank partial of vacancy type", "burgers_vector": "1/4[0001], 2.52 Å long", "line": "⟨11-20⟩", "fault_plane": "(0001)", "core": "Si core", "form": "a bonding that a classical potential proposed, split or spread over 6 Å", "defect": "Cu in place of Si", "series": ["Substitutes for Si, and its vacancy, at the Frank partial of vacancy type (Si core) in 4H-SiC, by defect", "Cu in place of Si at the dislocations of 4H-SiC, by dislocation"], "definition": "The defect's energy in the perfect crystal less that at its best place found at the core, each over the same cell without it, so that a positive value means attraction. The defect is defined by the atoms added and removed, and may take any shape. The main value has the Fermi level at the middle of each method's own gap, and on each side the charge that HSE06 makes stable there, among those found. The cores' own bands keep their filling.", "cell": "A periodic cell of 720 atoms, 12.3 Å long along the line, has two straight dislocations of opposite sign, joined by a ribbon of Frank stacking fault. Each lies 16 Å from the nearest other, and the cell was strained to cancel its mean stress, except along the line. The two cores are chemically unlike. One dislocation takes the defect.", "method": "Plane-wave PAW DFT in our DFT code, at 0 K, with no vibrations or spin–orbit coupling. Every run has a cutoff of 330 eV (the middle of its fade, and below the program's default for many elements) and Gaussian smearing of 0.01 eV. r²SCAN relaxed the structures, at its own lattice. The values in HSE06 and a dielectric-dependent r²SCAN hybrid (15.1% exact exchange, which is 1/ε∞ in r²SCAN) are single points on those. Each supercell's energy follows our DFT code's search for lower electronic states, magnetic ones included. The reference is a perfect supercell of 768 atoms with the same length along the line. Forces are under 0.02 eV/Å, at the k-point (¼, ¼, ¼). Charged cells have Kumagai and Oba's correction, with r²SCAN's static permittivity (a mean of 10.0), and the two cells are aligned by the potential at the atoms farthest from the cores. A charge counts only where our own test finds its carriers bound to the defect, and not spread through the cell or along a core. A carrier that only a hybrid's own relaxation would trap is missed.", "search": "At the core the learned potential PET-MAD made 58 relaxations, from unlike sites and from random leaps. At each charge of the main search another learned potential relaxed 38 starts. DFT relaxed 37 structures: the lowest of those and some sites picked for their strain or bonding, and at other charges its own lowest and some with a bond opened. The perfect crystal was searched likewise, with 15 in DFT.", "known_errors": "This kind of calculation missed its small check against measurements. In Si, r²SCAN binds neutral O 44% and neutral B 90% more strongly than measured, and neutral Au 53% more weakly, though measurements average over sites. A weaker check of sites, mostly against images of nitride alloys, passed with 9 of 10: in eight cases in GaN, AlN and diamond (four from one experiment) r²SCAN puts the solute on the observed side of the core, as its size alone would, and in GaN it picks the dislocation that gathers more Al, but not the one that gathers more Mg. Binding energies in other hosts, and the charge levels, are unchecked. In 15 repeats, a cell with 1.8 times the atoms changed r²SCAN's binding by 0.025 eV (3%) on average, and by up to 0.08 eV (20%) for a charged dopant in GaAs. In 5, a longer line changed it by 0.016 eV (1%) on average. In 29 random cases, two searches from different seeds, one twice as wide and neither with exchanges of atoms, gave main values within 0.05 eV in 25. For a vacancy and an interstitial in SiC they differed by 0.6 and 0.7 eV (19 and 66%). In 6 cases the energy at some charge differed by over 0.1 eV, so the other charges and the levels are less sure. On 67 bindings in 14 semiconductors, r²SCAN in VASP differed by 0.024 eV (2%) on average, and at most by 0.18 eV (43%), for Cu in InP. That leaves out five in which VASP ended in another spin state, and those in which it gave no value. In 58 tests of r²SCAN, PBEsol and RPBE on small cells, these settings gave forces within 0.5% of those at 600 eV with the default cores.", "doubts": ["Some of these results are doubtful; see the notes after them."], "charge": {"at_the_core": -1, "in_the_perfect_crystal": -1}, "binding_energy_eV": {"r²SCAN": 2.98, "HSE06": 3.2, "dielectric-dependent r²SCAN hybrid": 3.09}, "agreement": "All find attraction. They span 0.22 eV, or 7% of their mean size.", "by_charge": {"+3": {"r²SCAN at the core": "changes the other dislocation's bonds, probably by passing carriers to it", "r²SCAN in the perfect crystal": "leaves holes in a band"}, "+1": {"r²SCAN at the core": "3 C at 1.94–1.99 Å, 0.0 μB, but not stable while the clean core is neutral, so the core itself may hold these carriers", "r²SCAN in the perfect crystal": "4 C at 1.99–2.00 Å, 2.0 μB"}, "0": {"r²SCAN at the core": "3 C at 2.03–2.05 Å, 1.0 μB", "r²SCAN in the perfect crystal": "4 C at 2.00–2.01 Å, 3.0 μB", "binding_eV": {"r²SCAN": 3.12, "HSE06": 3.44}}, "−1": {"r²SCAN at the core": "3 C + 1 Si at 2.04–2.52 Å, 0.0 μB", "r²SCAN in the perfect crystal": "4 C at 1.99–2.02 Å, 2.0 μB", "binding_eV": {"r²SCAN": 2.98, "HSE06": 3.2}}, "−2": {"r²SCAN at the core": "3 C at 2.02–2.04 Å, 1.0 μB, but not stable while the clean core is neutral, so the core itself may hold these carriers", "r²SCAN in the perfect crystal": "4 C at 2.01–2.04 Å, 1.0 μB"}, "−3": {"r²SCAN at the core": "3 C at 2.04–2.06 Å, 0.0 μB, but not stable while the clean core is neutral, so the core itself may hold these carriers", "r²SCAN in the perfect crystal": "4 C at 2.03–2.05 Å, 0.0 μB"}}, "charge_levels": {"about": "Transitions between the charges that count, in eV above the perfect crystal's valence edge, so with no shallow, hydrogen-like ones. HSE06 has only the charges that r²SCAN makes stable, or nearly so, in or near its gap, at the core or in the crystal. The core's are given only within the window in which the clean core stays neutral, as judged by the clean array's bands and by opening a bond to trap two carriers.", "r²SCAN": {"crystal's_gap": 2.61, "in_the_perfect_crystal": {"+1/0": 0.01, "0/−1": 0.97, "−1/−2": 1.63, "−2/−3": 2.35}, "window": [0.57, 1.74], "at_the_core": {"0/−1": 1.1}, "binding_eV_with_the_Fermi_level_at_the_window's_ends": [3.12, 2.88]}, "HSE06": {"crystal's_gap": 3.14, "in_the_perfect_crystal": {"+1/0": 0.04, "0/−1": 1.23, "−1/−2": 1.87, "−2/−3": 2.77}, "window": [0.59, 2.27], "at_the_core": {"0/−1": 1.48}, "binding_eV_with_the_Fermi_level_at_the_window's_ends": [3.44, 2.8]}}, "by_place": {"about": "r²SCAN's binding at each unlike place that it relaxed, with the charge −1 there and in the perfect crystal. The crystal has hexagonal and cubic sites, and the reference is the lower, so a place of the other sort includes their difference.", "columns": ["x from the core's middle (Å)", "y", "the clean site's volume (% over the crystal's)", "nearest atoms", "binding (eV)"], "rows": [[2.0, 1.0, 13.7, "3 C + 1 Si at 2.04–2.52 Å, with 0 μB, for 2 in the crystal", 2.98], [2.0, 1.0, 13.7, "3 C + 1 Si at 2.05–2.52 Å, with 0 μB, for 2 in the crystal", 2.79], [2.2, 1.0, 13.7, "3 C at 2.01–2.03 Å, with 0 μB, for 2 in the crystal", 2.67], [-0.9, 1.5, 11.2, "3 C at 1.95–2.11 Å, with 0 μB, for 2 in the crystal", 2.51], [-1.3, -0.4, 12.9, "3 C + 1 Si at 1.98–2.37 Å, with 0 μB, for 2 in the crystal", 2.24], [-3.0, 1.8, 13.7, "3 C at 1.94–2.01 Å, with 0 μB, for 2 in the crystal", 1.79], [0.3, -2.7, 15.4, "3 C + 1 Si at 1.95–2.26 Å, with 0 μB, for 2 in the crystal", 1.61], [-0.5, 1.5, 11.2, "3 C at 1.93–1.99 Å, with 0 μB, for 2 in the crystal", 1.57], [-8.5, -8.1, 0.4, "4 C at 1.98–2.03 Å", 0.02, "between the dislocations"], [-1.5, -5.4, -5.7, "4 C at 1.91–2.01 Å, with 0 μB, for 2 in the crystal", 0.01]]}, "structures_in_r²SCAN": {"about": "Of the main states. Atoms are given in Å from the guest, with z along the line, and at the core y normal to (0001). The crystal's nearest neighbours are 1.89 Å apart. A Löwdin charge depends on its basis, and suits only a comparison of the two places.", "clean_core": {"period_ang": 3.08, "in_6.16_ang_of_line": {"rings_of_3_4_5_or_7_atoms": {"5": 6, "7": 10}, "atoms_without_their_four_usual_neighbours": {"Si bonded to 3 C and 1 Si": 8}}, "shortest_and_longest_bonds_ang": {"Si–C": [1.82, 2.07], "Si–Si": [2.26, 2.51]}, "least_and_greatest_bond_angle_deg": [85, 136]}, "at_the_core": {"ang_from_the_core's_middle": 2.2, "side": "away from the extra half-plane (stretched)", "clean_site's_Voronoi_volume_percent_over_the_crystal's": 13.7, "clean_site's_neighbours": {"C": 4}, "electron's_potential_energy_at_the_clean_site_over_the_far_atoms'_eV": -0.33, "nearest_atoms": "3 C + 1 Si at 2.04–2.52 Å", "ang_off_its_site": 0.26, "host_atoms_that_moved_over_0.3_bonds": 2, "Lowdin_charge_e": 0.91, "moment_added_to_the_cell_muB": 0.0, "charge_correction_eV": 0.08, "atoms": ["Cu 0.00 0.00 0.00", "C 0.87 -1.06 1.51", "C 0.03 2.05 -0.11", "C 0.84 -0.96 -1.71", "Si -2.15 0.64 1.17", "Si 0.00 -0.19 2.91", "Si 1.88 2.36 -0.10", "Si 2.68 -0.35 1.42", "Si 2.65 -0.32 -1.66", "Si -0.08 -0.14 -3.17", "Si -0.69 2.77 1.45", "Si -0.75 2.70 -1.66", "C -3.27 0.09 -0.20"]}, "in_the_perfect_crystal": {"nearest_atoms": "4 C at 1.99–2.02 Å", "ang_off_its_site": 0.05, "host_atoms_that_moved_over_0.3_bonds": 0, "Lowdin_charge_e": 1.12, "moment_added_to_the_cell_muB": 2.0, "guest's_Hirshfeld_moment_muB": 0.62, "charge_correction_eV": 0.08, "atoms": ["Cu 0.00 0.00 0.00", "C 0.00 1.99 0.00", "C -0.94 -0.74 1.62", "C -0.94 -0.74 -1.62", "C 1.87 -0.74 0.00", "Si 1.75 2.48 0.00", "Si -0.88 2.48 -1.52", "Si -0.88 2.48 1.52", "Si 2.65 -0.05 1.53", "Si 2.65 -0.05 -1.53", "Si -2.65 -0.05 -1.53", "Si 0.00 -0.05 3.06", "Si 0.00 -0.05 -3.06", "Si -2.65 -0.05 1.53", "Si -0.89 -2.58 1.54", "Si 1.78 -2.58 0.00", "Si -0.89 -2.58 -1.54"]}}, "notes_on_the_results": {"doubts": ["With the guest replaced by Si again, the dislocation relaxed up to 0.34 eV below the clean cell in r²SCAN. In every method such a fall is taken off the binding of each state whose core has changed in that way, which for the main one is 0.34 eV in r²SCAN, 0.34 eV in HSE06 and 0.41 eV in the dielectric-dependent r²SCAN hybrid. A state that is only about halfway there is unsure by the whole fall, and a level includes any difference between its two charges' falls."]}, "run_times": ["r²SCAN relaxation of the host alone in the dipole's cell, with a search for lower electronic states, in our DFT code (720 atoms): 504 s on 16 vCPUs (AMD EPYC).", "a search of a defect's sites and shapes, with the learned potential PET-MAD, 2 runs (720 to 768 atoms): 259 to 335 s each on 16 vCPUs (AMD EPYC).", "r²SCAN relaxation of the defect in the dipole's cell, with a search for lower electronic states, in our DFT code, 37 runs (720 atoms): 42 to 200 s each on one H100.", "relaxations with a learned potential, and not DFT, 12 runs (720 to 768 atoms): 7 to 20 s each on one shared H100.", "r²SCAN relaxation of the host after the guest has left, in the dipole's cell, with a search for lower electronic states, in our DFT code, 6 runs (720 atoms): 27 to 39 s each on one H100.", "HSE06 single point of the defect in the dipole's cell, with a search for lower electronic states, in our DFT code, 5 runs (720 atoms): 57 to 80 s each on one H100.", "HSE06 single point of the host alone in the dipole's cell, with a search for lower electronic states, in our DFT code (720 atoms): 39 s on one H200.", "HSE06 single point of the host after the guest has left, in the dipole's cell, with a search for lower electronic states, in our DFT code (720 atoms): 42 s on one H100.", "r²SCAN relaxation of carriers that the clean core traps, in the dipole's cell, with a search for lower electronic states, in our DFT code, 2 runs (720 atoms): 547 to 781 s each on 16 vCPUs (AMD EPYC).", "HSE06 single point of carriers that the clean core traps, in the dipole's cell, with a search for lower electronic states, in our DFT code (720 atoms): 39 s on one H200.", "dielectric-dependent r²SCAN hybrid single point of the defect in the dipole's cell, with a search for lower electronic states, in our DFT code (720 atoms): 80 s on one H100.", "dielectric-dependent r²SCAN hybrid single point of the host alone in the dipole's cell, with a search for lower electronic states, in our DFT code (720 atoms): 57 s on one H200.", "dielectric-dependent r²SCAN hybrid single point of the host after the guest has left, in the dipole's cell, with a search for lower electronic states, in our DFT code (720 atoms): 58 s on one H100.", "r²SCAN relaxation of the host alone in the perfect supercell, with a search for lower electronic states, in our DFT code (768 atoms): 617 s on 16 vCPUs (AMD EPYC).", "r²SCAN relaxation of the defect in the perfect supercell, with a search for lower electronic states, in our DFT code, 15 runs (768 atoms): 36 to 350 s each on one H100.", "HSE06 single point of the defect in the perfect supercell, with a search for lower electronic states, in our DFT code, 5 runs (768 atoms): 60 to 160 s each on one H100.", "HSE06 single point of the host alone in the perfect supercell, with a search for lower electronic states, in our DFT code (768 atoms): 44 s on one H200.", "dielectric-dependent r²SCAN hybrid single point of the defect in the perfect supercell, with a search for lower electronic states, in our DFT code (768 atoms): 99 s on one H100.", "dielectric-dependent r²SCAN hybrid single point of the host alone in the perfect supercell, with a search for lower electronic states, in our DFT code (768 atoms): 69 s on one H200."]}